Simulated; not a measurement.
{"series": "Capture at the levels of Ga_Hf–Sc_Hf in Hf₀.₅Zr₀.₅O₂ in hafnia's polar orthorhombic form, with Hf and Zr in alternate (001) planes", "what_changes": "the charge", "about": "These values are gathered from the members' own records, and the series may have further members that aren't given here. A pair of members is compared in the methods that have both. The methods disagree on it if two put it in opposite orders, each by more than any stated margin, and it's otherwise too close to tell if one is within that margin. Signs are counted likewise. A percentage is null where the mean size is within the margin. Agreement between methods doesn't show that they're right.", "quantities": [{"quantity": "the level above the valence band, in eV", "methods_and_checks": ["DFT, in supercells of 120 to 224 sites, with the screened hybrid HSE06, r²SCAN with 1/ε∞ of exact exchange (DD-r²SCAN), the middle-range hybrid HISS and plain r²SCAN. Each has its own band edges and its own curves, along the line between the two charges' minima. A small v is a vacancy. HSE06's levels passed their lab check, missing 55 measured ones, mostly in Si, Ge and GaN, by 0.13 eV on average (10% of the gap), while HISS's and r²SCAN's failed it. HSE06's differences within a host missed by 0.14 eV, nearly their own mean size, its only three in oxides were about 0.4 eV too shallow, and no gate oxide or silicon nitride was checked."], "members": [{"member": "(0/-1)", "note": "-1 is never the stable charge. Its own record has further notes. Its 0 is a form that was reached from a neighbouring charge, 0.39 eV (7% of the gap) under the search's, and other members may have such a form uncounted.", "HSE06": 1.82, "DD-r²SCAN": 1.93, "HISS": 2.36, "r²SCAN": 0.75}, {"member": "(-1/-2)", "note": "-1 is never the stable charge. Its own record has further notes.", "HSE06": 1.16, "DD-r²SCAN": 1.6, "HISS": 1.74, "r²SCAN": 0.5}, {"member": "(-2/-3)", "note": "-3 is never the stable charge. Its own record has further notes. It's outside the gap in r²SCAN.", "HSE06": 5.56, "DD-r²SCAN": 5.99, "HISS": 6.28, "r²SCAN": 4.73}], "agreement": {"margin": 0.03, "all methods": {"on_each_member's_sign": {"disagree": 0}, "on_each_pair's_order": {"disagree": 0}}, "DD-r²SCAN against HSE06": {"on_each_member's_sign": {"disagree": 0}, "on_each_pair's_order": {"disagree": 0}, "mean_difference": 0.327, "mean_absolute_difference_as_percent_of_the_mean_size": 11.5, "mean_absolute_difference_in_changes_between_members_as_percent_of_their_mean_size": 7.5}, "HISS against HSE06": {"on_each_member's_sign": {"disagree": 0}, "on_each_pair's_order": {"disagree": 0}, "mean_difference": 0.613, "mean_absolute_difference_as_percent_of_the_mean_size": 21.5, "mean_absolute_difference_in_changes_between_members_as_percent_of_their_mean_size": 4.1}, "r²SCAN against HSE06": {"on_each_member's_sign": {"disagree": 0}, "on_each_pair's_order": {"disagree": 0}, "mean_difference": -0.853, "mean_absolute_difference_as_percent_of_the_mean_size": 30.0, "mean_absolute_difference_in_changes_between_members_as_percent_of_their_mean_size": 9.3}}}, {"quantity": "the mean of the two charges' relaxation energies, in eV", "methods_and_checks": ["DFT, in supercells of 120 to 224 sites, with the screened hybrid HSE06, r²SCAN with 1/ε∞ of exact exchange (DD-r²SCAN), the middle-range hybrid HISS and plain r²SCAN. Each has its own band edges and its own curves, along the line between the two charges' minima. A small v is a vacancy. These missed their lab check: 20 in HSE06, mostly in GaN, were too large by 0.17 eV on average (53% of their mean), as an offset and not a factor, though changes within a host were good to 28%."], "members": [{"member": "(0/-1)", "note": "-1 is never the stable charge. Its own record has further notes. Its 0 is a form that was reached from a neighbouring charge, 0.39 eV (7% of the gap) under the search's, and other members may have such a form uncounted. HSE06's, DD-r²SCAN's and HISS's rest on an extended curve. In r²SCAN the relaxation energy of Ga_Hf–Sc_Hf(0) is from a calculated point that the curves leave out, where the carrier has partly spread.", "HSE06": 3.56, "DD-r²SCAN": 3.61, "HISS": 4.28}, {"member": "(-1/-2)", "note": "-1 is never the stable charge. Its own record has further notes. HSE06's and r²SCAN's rest on an extended curve.", "HSE06": 1.32, "DD-r²SCAN": 1.39, "HISS": 1.54, "r²SCAN": 1.05}, {"member": "(-2/-3)", "note": "-3 is never the stable charge. Its own record has further notes. HSE06's, DD-r²SCAN's, HISS's and r²SCAN's rest on an extended curve.", "HSE06": 1.26, "DD-r²SCAN": 1.41, "HISS": 1.52, "r²SCAN": 1.07}]}, {"quantity": "the classical barrier to capturing an electron, in eV, where the level is in the gap and the curves give one under 2.5", "methods_and_checks": ["DFT, in supercells of 120 to 224 sites, with the screened hybrid HSE06, r²SCAN with 1/ε∞ of exact exchange (DD-r²SCAN), the middle-range hybrid HISS and plain r²SCAN. Each has its own band edges and its own curves, along the line between the two charges' minima. A small v is a vacancy. These missed their lab check: half of 16 in HSE06 were 0.12 to 2.3 eV where the measured activation energy is under 0.09, so a high one doesn't show that the real capture is slow."], "members": [{"member": "(0/-1)", "note": "-1 is never the stable charge. Its own record has further notes. Its 0 is a form that was reached from a neighbouring charge, 0.39 eV (7% of the gap) under the search's, and other members may have such a form uncounted. HSE06's, DD-r²SCAN's, HISS's and r²SCAN's rest on an extended curve.", "HSE06": 0.02, "DD-r²SCAN": 0.0, "HISS": 0.03, "r²SCAN": 0.0}, {"member": "(-1/-2)", "note": "-1 is never the stable charge. Its own record has further notes."}, {"member": "(-2/-3)", "note": "-3 is never the stable charge. Its own record has further notes. HSE06's, DD-r²SCAN's and HISS's rest on an extended curve."}]}, {"quantity": "the classical barrier to capturing a hole, in eV, where the level is in the gap and the curves give one under 2.5", "methods_and_checks": ["DFT, in supercells of 120 to 224 sites, with the screened hybrid HSE06, r²SCAN with 1/ε∞ of exact exchange (DD-r²SCAN), the middle-range hybrid HISS and plain r²SCAN. Each has its own band edges and its own curves, along the line between the two charges' minima. A small v is a vacancy. These missed their lab check: half of 16 in HSE06 were 0.12 to 2.3 eV where the measured activation energy is under 0.09, so a high one doesn't show that the real capture is slow."], "members": [{"member": "(0/-1)", "note": "-1 is never the stable charge. Its own record has further notes. Its 0 is a form that was reached from a neighbouring charge, 0.39 eV (7% of the gap) under the search's, and other members may have such a form uncounted."}, {"member": "(-1/-2)", "note": "-1 is never the stable charge. Its own record has further notes. HSE06's, DD-r²SCAN's, HISS's and r²SCAN's rest on an extended curve.", "HSE06": 0.0, "DD-r²SCAN": 0.01, "HISS": 0.01, "r²SCAN": 0.05}, {"member": "(-2/-3)", "note": "-3 is never the stable charge. Its own record has further notes. HSE06's is over 2.5."}]}]}